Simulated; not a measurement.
{"formula": "Fr2AgFeF6", "space_group": "Fm-3m", "property": "magnetic ground state among collinear orders", "method": {"name": "r²SCAN+U (U = 2.5 eV on Fe)", "program": "dft", "known_error": "On oxides and halides with a U in our tests, it told rightly whether a magnet has a net moment or is an antiferromagnet in 158 of 184, missed measured ordered moments by 0.3 μB on average, and gave an order to 10 of 11 that really have none."}, "notes": ["The moments are spins alone, and a site's is that within a sphere whose radius is about 0.4 of its atom's shortest bond.", "The values with spin–orbit coupling rest on a further run, with no atom moved and the spins started along c. All the others leave it out.", "Nearly all the compounds of Fr from which the hull is built are copies of like elements' compounds, so a missing competing phase is likelier than usual.", "In our tests on five chlorides and bromides, the gap in r²SCAN with a U was up to 1.5 eV too narrow. We have tested no fluoride, whose gap may be several eV too narrow."], "caution": "Some of these results are doubtful; see the notes after them.", "structure": {"cell": {"a": 8.948}, "sites": [["Fr", "8c", 0.25, 0.25, 0.25], ["Ag", "4a", 0, 0, 0], ["Fe", "4b", 0.5, 0.5, 0.5], ["F", "24e", 0.281, 0, 0]], "relaxed_in": "r²SCAN+U (U = 2.5 eV on Fe)", "starting_structure": "a guess, made by putting other elements into another crystal's structure, with its cell estimated from like compounds, by learned potentials and a fit to DFT's volumes"}, "values": {"magnetic_order": "antiferromagnetic", "kind_of_order_is_decided_in_this_method": true, "net_moment_μB_per_formula_unit": 0.0, "site_moments_μB": {"Fe": [4.08, -4.08], "F": [0.09, -0.09]}, "with_spin_orbit": {"sizes_of_spin_moments_μB": {"Fe": 4.08}}, "without_it_on_the_same_k_points": {"sizes_of_spin_moments_μB": {"Fe": 4.08}}, "list_of_orders": [{"order": "the ground state's order (spins opposed in 2/3 of the Fe–Fe pairs at 6.33 Å)", "energy_meV_per_magnetic_atom": -4.3}, {"order": "spins opposed in half of the Fe–Fe pairs at 6.33 Å", "energy_meV_per_magnetic_atom": -2.9}, {"order": "parallel spins", "energy_meV_per_magnetic_atom": 0}, {"order": "no moments", "energy_meV_per_magnetic_atom": 3559}]}, "ground_state": {"method": "r²SCAN+U", "program": "dft", "energy_above_hull_meV_per_atom": 0}, "notes_on_the_results": {"notes": ["By their coarse meshes of k-points, the list's energies can be several meV off.", "Spins are opposed in 2/3 of the Fe–Fe pairs at 6.33 Å and in none at 8.95 Å. The spins form alternating (100) layers, 4.5 Å apart. With its spins parallel, the net moment is 5.00 μB per formula unit, which counts the spin outside the spheres too.", "This is the lowest state found from four collinear starts. The list's distances and energies, per Fe, are from rougher runs with fewer k-points, on the structure relaxed from parallel spins. With the full k-points, and relaxed only where that promised a gain, this state lies 4.2 meV per Fe below parallel spins. Relaxing this order promised next to no gain, so its structure is the one to which the parallel start relaxed. In the list, the state at +3559 is a metal."]}}